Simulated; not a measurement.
{"formula": "Rb2CoPu3O12", "space_group": "R-3m", "property": "band gap", "method": {"name": "HSE06, without phonons or spin–orbit coupling", "program": "dft", "known_error": "We have no test on such magnets, and in our tests on four magnetic dioxides of actinides HSE06 missed the measured gap by 0.3 eV on average."}, "notes": ["If this gap lies between the filled and the empty d levels of Co, HSE06 may overstate it, since in pyrite it sets such levels over 1 eV farther apart than GW does (Zhang and Jiang, 2021, Front. Chem. 9, 747972).", "Spin–orbit coupling, which is left out, splits a partly filled f shell, and may change this gap markedly.", "Coordinates of k are in the reciprocal axes of the conventional cell.", "The remaining notes are on the crystal's structure and ground state.", "A partly filled 5f shell has several states in r²SCAN, and a calculation can end in one that is up to 0.1 eV per atom above the lowest, with another gap and another ranking of the magnetic orders.", "r²SCAN puts the filled 5f levels of plutonium too high and the empty ones too low, so the real gap may be much wider than r²SCAN's, as it was by 1.5 to 2 eV in our tests of three dioxides.", "r²SCAN can choose the wrong magnetic order, or give one to a crystal that really has none."], "caution": "The crystal's structure or ground state is in some doubt; see the notes after the results.", "structure": {"cell": {"a": 7.748, "c": 16.879}, "sites": [["Rb", "6c", 0, 0, 0.3692], ["Co", "3a", 0, 0, 0], ["Pu", "9d", 0.5, 0, 0.5], ["O", "18h", 0.1169, 0.8831, 0.9392], ["O", "18h", 0.1283, 0.8717, 0.2001]], "relaxed_in": "r²SCAN", "starting_structure": "a calculated one from the Alexandria database"}, "values": {"band_gap_eV": 2.31, "gap_type": "direct", "valence_top_at": "zone-boundary point k = (0, 0, 1.5)", "conduction_bottom_at": "zone-boundary point k = (0, 0, 1.5)", "least_direct_gap_eV": 2.31, "band_gap_with_spin_orbit_eV": null}, "ground_state": {"method": "r²SCAN", "program": "dft", "energy_above_hull_meV_per_atom": 101, "band_gap_eV": 0.5, "band_gap_with_spin_orbit_eV": 0.39, "magnetic_order": "ferrimagnetic"}, "notes_on_the_results": {"notes": ["Both edges belong to the majority spin.", "The valence bands are as high at Γ, to within 0.01 eV.", "HSE06 with spin–orbit coupling isn't set up here for magnets. The change that the coupling makes in r²SCAN would leave a gap of 2.20 eV, but what it does to this partly filled shell there needn't hold in HSE06.", "The remaining notes are on the crystal's structure and ground state.", "The ground state's moments on plutonium are the spins alone, without the orbital moments that spin–orbit coupling brings. The real moments on plutonium, and their order, may be quite different, or they may vanish.", "In its magnetic order, a distortion strains the crystal by up to 1.2% and shifts atoms by up to 0.08 Å, which is averaged out in the structure that is given."]}, "run_times": {"this_property": ["HSE06 single point with band energies, 2 runs (18 atoms, 3×3×3 k-mesh, bands at 7 k-points, spin-polarised): 5.5 to 11 min each on 16 vCPUs (Intel Xeon).", "PBEsol+U single point, 2 runs (18 atoms, 2×2×2 k-mesh, spin-polarised): 29 to 74 s each on 4 vCPUs (Intel Xeon).", "PBEsol+U search for the lowest filling of the orbitals (18 atoms, 2×2×2 k-mesh, spin-polarised, light settings): 1.7 min on 4 vCPUs (AMD EPYC).", "Together these used 4.5 vCPU-hours."]}}